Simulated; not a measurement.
{"formula": "ZrVSi", "space_group": "P4/nmm", "property": "surface energy and work function", "of": {"face": "(1 0 1)", "terminations": ["Zr, with Zr at 0.72 Å beneath it as cut", "V, with 2 Si at 0.82 Å beneath it as cut"]}, "method": {"name": "r²SCAN on a slab", "program": "dft", "known_error": "In our r²SCAN tests on four faces of Fe and Ni, work functions were 0.25 to 1.0 eV too low, and Fe's mean surface energy matched measurement; other magnets' are untested."}, "notes": ["The slab was started in the crystal's magnetic order, and no other was tried at the face.", "The surface stress is rough: in our test on one face of a metal, it went from 0.8 to 1.9 N/m with the mesh and the thickness.", "The moments are sizes, for each element's outermost atoms, however deep those lie. Each is within a sphere whose radius is about 0.4 of its atom's shortest bond, so a change in that bond at the face changes the value by that alone.", "The cut breaks 16.8 Zr–Si (2.73 to 2.87 Å), 13.4 Zr–V (3.18 Å), 13.4 Zr–Zr (3.30 to 3.68 Å), 6.7 V–Si (2.55 Å) and 6.7 V–V (2.60 Å) bonds per nm², for the two new faces together.", "The slab's two sides differ, so its energy and stress are their means, and any pair of numbers is in the order of the terminations.", "The slab is bare and stoichiometric. A learned potential (PET-OMat) chose its cut and starting positions, from which r²SCAN relaxed it, with its middle held. A reconstruction may have been missed, and no other thickness was tried."], "caution": "The crystal's structure or ground state is in some doubt; see the notes after the results.", "structure": {"origin_choice": 2, "cell": {"a": 3.678, "c": 7.233}, "sites": [["Zr", "2c", 0.25, 0.25, 0.3591], ["V", "2a", 0.75, 0.25, 0], ["Si", "2c", 0.25, 0.25, 0.756]], "relaxed_in": "r²SCAN", "starting_structure": "a measured one from the Crystallography Open Database", "slab": {"atoms": 48, "thickness_A": 13.1, "surface_cell": {"a": 3.68, "b": 16.23, "gamma": 90.0}}}, "values": {"mean_surface_energy_J_per_m2": 2.68, "work_function_eV": [3.42, 3.9], "mean_tensile_surface_stress_averaged_over_directions_N_per_m": 1.0, "outer_atoms_move_out_from_slab_middle_A": [{"Zr": -0.16}, {"V": -0.2}], "moment_within_spheres_of_topmost_atoms_μB": [{"V": 1.55}, {"V": 1.4}], "their_moment_within_spheres_in_the_crystal_μB": [{"V": 0.33}, {"V": 0.33}]}, "ground_state": {"method": "r²SCAN", "program": "dft", "energy_above_hull_meV_per_atom": 0, "magnetic_order": "antiferromagnetic", "kind_of_order_is_decided_in_this_method": false}, "notes_on_the_results": {"notes": ["Another cut of this face gives 2.74 J/m², as the mean of its two sides.", "Another cut of this face gives 2.64 J/m².", "The remaining notes are on the crystal's structure and ground state.", "The magnetic order is undecided, since the lowest states are too close to rank with confidence. Only some starts reach its moments, and DFT often gives such a metal moments that the real one lacks, so this one's may not be real."]}, "run_times": {"this_property": ["The learned potential PET-OMat, first guess at the structure, which DFT may not use (12 atoms): 7 s on 4 vCPUs (AMD EPYC).", "The learned potential PET-OMat, screening and relaxations of candidate slabs, 3 runs (at most 96 atoms): from 35 s (1 face) to 2.2 min (12 faces) on 16 vCPUs (AMD EPYC), summing to 3.6 min.", "r²SCAN relaxation in a fixed cell, 6 runs (spin-polarised, cell with vacuum): from 40 s (12 atoms, 100 k-points, 5 steps) to 6.9 min (48 atoms, 30 k-points, 6 steps) on 16 vCPUs (AMD EPYC), summing to 19 min.", "r²SCAN single point, 3 runs (12 atoms): from 23 s (225 k-points, cell with vacuum) to 2.5 min (1,200 k-points, spin-polarised) on 4 vCPUs, summing to 3.6 min.", "r²SCAN single point, 6 runs: from 17 s (12 atoms, 1,125 k-points) to 6.7 min (48 atoms, 60 k-points, spin-polarised, cell with vacuum) on 16 vCPUs, summing to 15 min.", "Together these used 10 vCPU-hours.", "These runs were for 5 cuts of its faces together."]}}